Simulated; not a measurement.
{"material": "amorphous SiO₂/largely crystalline HfO₂ with an oxide layer of 75% Be and 25% Ce", "family": "dipole layers between amorphous silica and largely crystalline hafnia", "design": {"dopant": "Be", "codopant": "Ce", "share": 25}, "added_cations_1e14_per_cm2": {"Be": 5.44, "Ce": 1.81}, "method": "Learned potentials made this structure. NEP89 quenched the two films, and PET-MAD relaxed them, and then, with every mass set to 25 u, melted the middle of the stack at 5000 K, held it at 3200 K for 4.5 ps, cooled it to 1400 K in 9 ps and then to 100 K, and relaxed it. r²SCAN at 500 eV (PAW, Γ point, dipole correction) then relaxed it for up to 12 steps, towards 0.12 eV/Å. Atoms tagged 0 stayed where the potentials put them, and those tagged 2 moved as one body. The undoped stacks' and crystalline oxides' values were calculated beforehand in the DFT code, with the same PAW files. A threshold shift is the vacuum step of a blank, which is the same stack with a layer of HfO₂, less this stack's.", "check_against_measurements": "This method missed its check: for six elements, differences between mean shifts were 0.32 V off, where 0.25 was allowed and predicting no change gives 0.44. That supports a large change's direction, and not its size. The other quantities are unchecked. No measured shift was compared for Be. No measured shift was compared for Ce.", "limits": "There is no silicon channel, gate metal or fixed charge, and the layer was put at the interface by hand. The potentials have no explicit long-range electrostatics. PET-MAD's energies favour large dipoles more than r²SCAN's do, so it probably exaggerates differences between layers. The slab's free faces can set its gap. The melt's height is fixed by an assumed volume for each oxide, which the added thickness mostly repeats.", "note": "This is one small glass. Its step scatters from glass to glass by 0.6 to 1.2 V, depending on the layer, so only the mean of many is a prediction. A state's shares are as the DFT code divides it among the atoms, and another division would give other shares.", "zero_of_the_shifts": "The blank only adds HfO₂ to HfO₂, which should shift nothing, yet its vacuum step lies 0.26 ± 0.05 V from that of the stack with no layer, for an unknown cause. So the zero of these shifts is unsure by about that much, and those from the blank were mostly more negative than the measured ones. This layer's mean shift is negative from the blank and positive from the stack with no layer, so the calculation doesn't show which way it moves a threshold.", "threshold_shift_of_all_cells_V": {"mean": -0.1, "standard_error": 0.067, "cells": 124, "mean_from_the_stack_with_no_layer": 0.153}, "r2SCAN": {"vacuum_step_hafnia_less_silica_eV": -1.742, "slab_gap_eV": 1.333, "highest_filled_state_shares": {"O": 0.94, "Si": 0.04, "Hf": 0.0, "Ce": 0.01, "Be": 0.02}, "lowest_empty_state_shares": {"O": 0.03, "Si": 0.0, "Hf": 0.0, "Ce": 0.97, "Be": 0.0}, "threshold_shift_V": 0.346, "largest_force_left_eV_per_angstrom": 0.093, "dopants": {"Be": {"effective_coordination_number": 3.22, "oxygen_bond_angstrom": 1.585, "share_of_its_oxygens_on_Si": 0.65, "share_of_its_oxygens_on_Hf": 0.41}, "Ce": {"effective_coordination_number": 4.56, "oxygen_bond_angstrom": 2.238, "share_of_its_oxygens_on_Si": 0.64, "share_of_its_oxygens_on_Hf": 0.36}}, "Si_O_Si_bridges": 37, "oxygens_on_one_Si": 22, "O_O_bonds": 0}, "structure_from_the_learned_potentials": {"cell_angstrom": [10.5, 10.5, 28.0], "elements": "O O Si O Si O O O O O Si Si O O O O O O O Si O O Si O O O O O Si O O O O Si O Si O Si O O Si O O O Si O O O Si O Si Si Si Si Si O O O O O O O O O Si Si Si Si O Si O Si O O O Hf O O O O O O O Hf Hf O O O O O Hf Hf O O O O O O Hf Hf O O Hf O Hf O O Hf Hf O Hf Hf O O Hf O Hf O O Hf O O O O O O Hf O Hf O O Hf O O O Hf O Hf Hf O O Hf Hf O Ce Be O O Be O Be O O O Be O Be Be O Ce O O", "tags": "111011001000011111000100110010101011101010011011010000000011000001111111212212121112222111212211112111111221122112221222212122221122111211222112111111111111111111", "positions_angstrom": [[1.936, 8.029, 16.227], [10.19, 4.645, 9.473], [1.357, 0.705, 9.357], [2.556, 7.418, 8.7], [4.728, 2.814, 15.259], [10.097, 3.907, 14.559], [2.048, 0.667, 7.873], [3.734, 3.728, 5.939], [1.332, 9.618, 9.791], [0.396, 8.59, 7.655], [4.088, 7.032, 8.35], [5.14, 9.681, 6.821], [4.251, 5.845, 7.262], [5.685, 1.729, 14.431], [6.222, 8.989, 10.124], [8.205, 4.557, 12.579], [0.286, 7.252, 9.904], [0.716, 5.435, 11.721], [7.866, 5.01, 7.55], [4.957, 4.532, 6.624], [5.914, 10.472, 8.022], [8.286, 10.413, 9.22], [1.022, 4.642, 8.513], [4.654, 8.32, 7.56], [2.432, 3.405, 12.115], [10.381, 1.583, 12.987], [7.579, 8.41, 7.851], [7.849, 2.363, 8.29], [8.698, 9.391, 15.658], [9.134, 9.117, 5.779], [8.497, 1.787, 14.668], [1.551, 3.405, 7.601], [7.16, 4.276, 9.953], [1.189, 8.236, 9.004], [7.369, 8.58, 12.383], [10.185, 5.913, 10.522], [4.744, 8.045, 11.989], [7.139, 3.821, 8.37], [3.46, 5.684, 12.006], [9.204, 5.132, 5.407], [1.674, 7.337, 14.724], [6.347, 9.361, 5.745], [3.873, 10.435, 6.148], [2.207, 4.83, 9.675], [5.995, 9.082, 11.735], [7.524, 7.031, 5.664], [6.1, 5.817, 11.786], [10.364, 1.399, 9.125], [2.306, 0.413, 6.289], [2.19, 1.446, 10.47], [7.704, 5.474, 6.002], [7.001, 9.549, 8.845], [0.225, 5.644, 5.795], [2.143, 3.384, 6.059], [7.676, 8.526, 6.226], [5.615, 3.677, 7.841], [6.231, 4.824, 5.595], [2.024, 1.841, 5.556], [4.731, 6.561, 9.743], [8.399, 1.78, 10.92], [0.423, 7.21, 5.339], [0.58, 5.734, 7.389], [1.295, 9.807, 5.624], [1.266, 4.502, 5.23], [0.193, 8.676, 6.064], [4.742, 6.555, 11.351], [7.488, 5.145, 11.276], [8.76, 1.458, 9.376], [8.619, 6.325, 10.826], [10.047, 2.334, 14.371], [5.317, 5.752, 17.076], [2.162, 4.733, 11.324], [9.086, 6.732, 20.935], [3.447, 1.919, 15.689], [7.336, 9.485, 22.708], [5.589, 8.196, 22.329], [4.208, 9.204, 15.352], [2.09, 4.212, 20.745], [3.735, 8.19, 18.229], [3.84, 1.802, 22.767], [0.344, 5.436, 19.097], [3.087, 6.48, 14.575], [9.737, 9.555, 14.479], [9.092, 2.954, 22.333], [0.338, 0.368, 21.234], [5.594, 4.204, 20.748], [0.342, 1.802, 22.762], [1.763, 0.163, 17.116], [1.45, 8.489, 13.645], [0.552, 1.665, 15.482], [9.087, 8.197, 22.327], [8.934, 9.206, 18.687], [3.833, 9.486, 22.703], [7.337, 7.045, 22.755], [3.876, 0.005, 19.167], [8.976, 0.007, 16.907], [7.219, 9.88, 15.162], [7.553, 6.056, 15.22], [7.338, 5.613, 21.229], [7.176, 1.488, 16.189], [8.594, 2.494, 17.48], [2.213, 5.65, 17.207], [5.626, 9.44, 18.6], [0.543, 3.026, 18.326], [2.172, 9.449, 18.623], [3.835, 7.047, 22.755], [3.838, 4.242, 22.7], [2.222, 4.248, 18.642], [0.078, 1.337, 17.406], [0.334, 9.488, 22.699], [3.836, 5.615, 21.229], [9.085, 5.566, 14.112], [7.375, 7.943, 18.784], [7.342, 1.8, 22.77], [3.838, 0.368, 21.241], [0.34, 4.243, 22.696], [7.276, 6.553, 17.112], [5.592, 9.455, 20.75], [2.089, 6.735, 20.931], [5.592, 2.95, 22.335], [2.091, 1.482, 20.946], [7.37, 0.012, 19.154], [5.588, 6.729, 20.938], [0.179, 0.189, 19.117], [2.085, 9.458, 20.745], [9.09, 4.207, 20.745], [2.091, 2.954, 22.331], [5.591, 1.479, 20.953], [3.992, 7.294, 16.468], [9.547, 7.228, 13.115], [9.089, 1.483, 20.949], [7.34, 0.366, 21.242], [5.826, 3.058, 16.541], [7.29, 5.0, 18.813], [5.902, 8.153, 16.747], [2.087, 8.199, 22.324], [0.374, 8.212, 18.519], [5.289, 4.245, 18.454], [0.337, 5.617, 21.223], [7.342, 4.241, 22.703], [9.082, 9.458, 20.748], [9.202, 4.124, 18.574], [0.468, 6.637, 17.262], [0.338, 7.047, 22.751], [8.564, 0.426, 12.563], [3.628, 5.241, 13.766], [8.848, 8.085, 16.641], [9.22, 5.544, 17.189], [8.746, 8.007, 12.048], [5.828, 0.187, 17.02], [2.601, 1.885, 11.852], [9.722, 9.311, 11.932], [4.35, 4.141, 14.454], [5.846, 0.084, 12.297], [10.387, 8.633, 13.285], [3.863, 5.43, 19.211], [4.972, 0.977, 13.181], [5.736, 9.504, 15.846], [0.388, 6.421, 15.14], [2.527, 0.186, 14.907], [3.728, 3.05, 18.323], [3.405, 1.029, 13.026]]}, "structure_after_r2SCAN": {"cell_angstrom": [10.5, 10.5, 28.0], "elements": "O O Si O Si O O O O O Si Si O O O O O O O Si O O Si O O O O O Si O O O O Si O Si O Si O O Si O O O Si O O O Si O Si Si Si Si Si O O O O O O O O O Si Si Si Si O Si O Si O O O Hf O O O O O O O Hf Hf O O O O O Hf Hf O O O O O O Hf Hf O O Hf O Hf O O Hf Hf O Hf Hf O O Hf O Hf O O Hf O O O O O O Hf O Hf O O Hf O O O Hf O Hf Hf O O Hf Hf O Ce Be O O Be O Be O O O Be O Be Be O Ce O O", "tags": "111011001000011111000100110010101011101010011011010000000011000001111111212212121112222111212211112111111221122112221222212122221122111211222112111111111111111111", "positions_angstrom": [[1.865, 7.936, 16.186], [10.185, 4.627, 9.467], [1.34, 0.696, 9.335], [2.556, 7.418, 8.7], [4.67, 2.811, 15.119], [10.054, 3.845, 14.482], [2.048, 0.667, 7.873], [3.734, 3.728, 5.939], [1.344, 9.617, 9.797], [0.396, 8.59, 7.655], [4.088, 7.032, 8.35], [5.14, 9.681, 6.821], [4.251, 5.845, 7.262], [5.613, 1.708, 14.3], [6.197, 8.924, 10.077], [8.194, 4.527, 12.52], [0.276, 7.241, 9.881], [0.693, 5.446, 11.703], [7.866, 5.01, 7.55], [4.957, 4.532, 6.624], [5.914, 10.472, 8.022], [8.234, 10.43, 9.333], [1.022, 4.642, 8.513], [4.654, 8.32, 7.56], [2.399, 3.426, 12.109], [10.374, 1.537, 12.89], [7.579, 8.41, 7.851], [7.849, 2.363, 8.29], [8.564, 9.326, 15.511], [9.134, 9.117, 5.779], [8.435, 1.725, 14.536], [1.551, 3.405, 7.601], [7.126, 4.275, 9.94], [1.189, 8.236, 9.004], [7.33, 8.562, 12.337], [10.158, 5.911, 10.498], [4.708, 8.035, 11.966], [7.139, 3.821, 8.37], [3.435, 5.69, 11.961], [9.204, 5.132, 5.407], [1.602, 7.31, 14.656], [6.347, 9.361, 5.745], [3.873, 10.435, 6.148], [2.207, 4.836, 9.663], [5.962, 9.058, 11.678], [7.524, 7.031, 5.664], [6.079, 5.808, 11.782], [10.341, 1.353, 9.074], [2.306, 0.413, 6.289], [2.15, 1.49, 10.425], [7.704, 5.474, 6.002], [7.001, 9.549, 8.845], [0.225, 5.644, 5.795], [2.143, 3.384, 6.059], [7.676, 8.526, 6.226], [5.615, 3.677, 7.841], [6.231, 4.824, 5.595], [2.024, 1.841, 5.556], [4.744, 6.543, 9.727], [8.432, 1.879, 10.895], [0.423, 7.21, 5.339], [0.58, 5.734, 7.389], [1.295, 9.807, 5.624], [1.266, 4.502, 5.23], [0.193, 8.676, 6.064], [4.732, 6.547, 11.327], [7.462, 5.147, 11.247], [8.753, 1.478, 9.368], [8.585, 6.331, 10.781], [9.986, 2.277, 14.264], [5.219, 5.676, 16.953], [2.132, 4.746, 11.301], [8.972, 6.579, 20.774], [3.35, 1.967, 15.535], [7.222, 9.331, 22.548], [5.475, 8.042, 22.168], [4.09, 9.194, 15.232], [1.976, 4.059, 20.585], [3.658, 8.066, 18.113], [3.726, 1.649, 22.607], [0.24, 5.305, 18.946], [3.008, 6.451, 14.485], [9.632, 9.513, 14.366], [8.978, 2.8, 22.173], [0.224, 0.215, 21.074], [5.48, 4.051, 20.588], [0.228, 1.649, 22.602], [1.678, 0.084, 16.973], [1.37, 8.482, 13.604], [0.471, 1.583, 15.377], [8.973, 8.043, 22.167], [8.813, 9.083, 18.528], [3.719, 9.333, 22.542], [7.223, 6.891, 22.595], [3.753, -0.115, 19.003], [8.848, -0.073, 16.769], [7.096, 9.839, 15.012], [7.431, 5.982, 15.075], [7.224, 5.46, 21.068], [7.089, 1.422, 16.045], [8.478, 2.403, 17.341], [2.105, 5.486, 17.058], [5.506, 9.353, 18.44], [0.422, 2.9, 18.196], [2.06, 9.316, 18.441], [3.721, 6.893, 22.594], [3.724, 4.088, 22.54], [2.128, 4.084, 18.484], [-0.033, 1.216, 17.276], [0.22, 9.334, 22.539], [3.722, 5.462, 21.068], [9.035, 5.518, 14.062], [7.261, 7.827, 18.642], [7.228, 1.647, 22.609], [3.724, 0.215, 21.08], [0.226, 4.09, 22.536], [7.174, 6.458, 16.958], [5.478, 9.301, 20.59], [1.975, 6.581, 20.77], [5.478, 2.797, 22.175], [1.977, 1.329, 20.786], [7.265, -0.101, 19.0], [5.474, 6.575, 20.778], [0.076, 0.056, 18.961], [1.971, 9.305, 20.584], [8.976, 4.054, 20.585], [1.977, 2.801, 22.17], [5.477, 1.326, 20.793], [3.935, 7.211, 16.346], [9.472, 7.184, 13.066], [8.975, 1.33, 20.789], [7.226, 0.212, 21.081], [5.753, 3.011, 16.414], [7.192, 4.893, 18.678], [5.807, 8.089, 16.58], [1.973, 8.045, 22.164], [0.255, 8.086, 18.378], [5.191, 4.143, 18.314], [0.223, 5.464, 21.063], [7.228, 4.087, 22.543], [8.968, 9.304, 20.588], [9.09, 4.019, 18.418], [0.392, 6.497, 17.156], [0.224, 6.894, 22.59], [8.549, 0.381, 12.415], [3.573, 5.229, 13.659], [8.697, 8.017, 16.482], [9.118, 5.446, 17.026], [8.688, 7.95, 11.974], [5.727, 0.126, 16.884], [2.557, 1.919, 11.801], [9.69, 9.231, 11.824], [4.348, 4.155, 14.33], [5.803, 0.079, 12.176], [10.307, 8.591, 13.206], [3.745, 5.298, 19.052], [4.928, 0.964, 13.052], [5.63, 9.46, 15.71], [0.326, 6.374, 15.045], [2.467, 0.2, 14.779], [3.652, 2.921, 18.18], [3.365, 1.031, 12.914]]}, "run_times": ["melt and quench of 2 cells with the learned potential PET-MAD, 64 runs (162 atoms): 1,854 to 4,591 s each on 4 vCPUs (AMD EPYC, Intel Xeon).", "r²SCAN relaxation, 128 runs (162 atoms): 320 to 6,192 s each on 16 vCPUs (AMD EPYC, Intel Xeon).", "HSE06 single point, 4 runs (162 atoms): 455 to 1,738 s each on 16 vCPUs (AMD EPYC, Intel Xeon)."]}